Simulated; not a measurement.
{"formula": "Ag2MgGaF7", "space_group": "Imma", "property": "elastic stiffness", "method": {"name": "r²SCAN, from the stresses under strains of about 1% with the atoms relaxed, at 0 K", "program": "dft", "known_error": "In our tests of r²SCAN on semiconductors and insulators without moments, the bulk modulus was typically 6% from the measured one (167 crystals), and the shear modulus 4%, mostly too high (57)."}, "notes": ["The constants are the independent ones, in Voigt's notation, with x along a and y in the plane of a and b.", "The first three moduli are a polycrystal's, as Hill's means of Reuss's and Voigt's bounds, and they give the sound speeds and the Debye temperature. The hydrostatic bulk modulus is a single crystal's, in the limit of zero pressure. The minimum conductivity is Cahill's estimate of what vibrations alone would carry in the same solid fully disordered, at high temperature, and isn't the crystal's.", "An elastically stable crystal can still have unstable vibrations.", "The remaining notes are on the crystal's structure and ground state.", "r²SCAN puts Cu's and Ag's filled d levels too high, so such a compound's gap is typically 1 to 2 eV too narrow, and can close."], "values": {"bulk_modulus_GPa": 83.0, "shear_modulus_GPa": 30.7, "young_modulus_GPa": 82.1, "poisson_ratio": 0.34, "elastically_stable": true, "elastic_constants_GPa": {"C11": 143, "C12": 69.3, "C13": 57.1, "C22": 125, "C23": 63.2, "C33": 107, "C44": 35.9, "C55": 29.0, "C66": 28.5}, "density_g_per_cm3": 5.19, "hydrostatic_bulk_modulus_GPa": 82.2, "bulk_modulus_bounds_GPa": [82.2, 83.8], "shear_modulus_bounds_GPa": [30.4, 31.1], "universal_anisotropy_index": 0.13, "bulk_over_shear_modulus": 2.7, "young_moduli_along_x_y_z_GPa": [98.6, 76.5, 70.3], "linear_compressibilities_along_x_y_z_per_TPa": [3.04, 3.43, 5.7], "longitudinal_sound_speed_km_per_s": 4.89, "transverse_sound_speed_km_per_s": 2.43, "mean_sound_speed_km_per_s": 2.73, "debye_temperature_K": 347, "minimum_lattice_thermal_conductivity_W_per_m_K": 0.99}, "structure": {"cell": {"a": 7.255, "b": 10.188, "c": 7.671}, "sites": [["Ag", "4a", 0, 0, 0], ["Ag", "4c", 0.25, 0.25, 0.25], ["Mg", "4d", 0.25, 0.25, 0.75], ["Ga", "4b", 0, 0, 0.5], ["F", "4e", 0, 0.25, 0.8454], ["F", "8h", 0, 0.0919, 0.2831], ["F", "16j", 0.1882, 0.1141, 0.5744]], "relaxed_in": "r²SCAN", "starting_structure": "a calculated one from the Materials Cloud three-dimensional crystals database, as copied in the data set Massive Atomic Diversity"}, "ground_state": {"method": "r²SCAN", "program": "dft", "energy_above_hull_meV_per_atom": 0, "magnetic_order": "none"}, "run_times": {"this_property": ["r²SCAN relaxation in a fixed cell for the elastic constants, 7 runs (22 atoms, 4×4×4 k-mesh): from 9 s (2 steps) to 17 s (6 steps) on 16 vCPUs (AMD EPYC), summing to 97 s."]}}